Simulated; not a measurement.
{"formula": "Ba12RhPd5", "space_group": "C2/m", "property": "Bader charges", "method": {"name": "r²SCAN+rVV10, with Bader's analysis of the density", "program": "our DFT code", "known_error": "In our tests on over 100 crystals, our DFT code's and VASP's mean charges of an element differed by 0.01 e in the median, and by about 0.3 e at most, in perchlorates, where our DFT code's match a calculation with all the electrons."}, "notes": ["Sites are numbered by element in the order of the structure's list, and are given only where an element's atoms differ by 0.05 e or more.", "A Bader charge is not an oxidation state: in a salt it's usually smaller, and in an alloy it also counts how the atoms share the space.", "Our own script averages the atoms' charges, and gives any maximum of the density on a bond between two like atoms of a non-metal or metalloid to those atoms.", "Electrons between the atoms, as in an electride, count as an atom's unless the density has a maximum there."], "values": {"mean_charges_e": {"Ba": 0.82, "Rh": -1.81, "Pd": -1.6}, "charges_of_unlike_sites_e": {"Pd1": -1.62, "Pd2": -1.56, "Pd3": -1.62}, "mean_basin_volumes_Å3": {"Ba": 45.2, "Rh": 41.2, "Pd": 42.7}}, "structure": {"cell": {"a": 7.875, "b": 13.652, "c": 15.061, "beta": 99.91}, "sites": [["Ba", "4i", 0.1288, 0, 0.3853], ["Ba", "4i", 0.2854, 0, 0.8872], ["Ba", "8j", 0.1281, 0.3333, 0.3831], ["Ba", "8j", 0.1982, 0.1612, 0.1128], ["Rh", "2a", 0, 0, 0], ["Pd", "2d", 0, 0.5, 0.5], ["Pd", "4g", 0, 0.3333, 0], ["Pd", "4h", 0, 0.1675, 0.5]], "relaxed_in": "r²SCAN+rVV10", "starting_structure": "a calculated one from the Alexandria database"}, "ground_state": {"method": "r²SCAN+rVV10", "program": "our DFT code", "energy_above_hull_meV_per_atom": 6, "magnetic_order": "none"}, "run_times": {"this_property": ["Our DFT code, r²SCAN+rVV10 single point with Bader charges (18 atoms, 147 k-points): 70 s on 16 vCPUs (Intel Xeon)."]}}